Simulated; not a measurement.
{"formula": "La2YRh4Sn3", "space_group": "P-4m2", "property": "orbital make-up of the electronic states", "method": {"name": "r²SCAN, with Löwdin's projections of the states", "program": "our DFT code", "known_error": "In our tests on 61 crystals, our DFT code and VASP agreed within 0.05 eV on a centre and 1 point on a share nine times in ten, but another choice of orbitals often changes a share by 10 to 60% of itself, and typically moves a centre by 0.1 eV, or by 0.3 for an early metal's d and 0.7 for a metal's p."}, "notes": ["Our DFT code projects the states on free atoms' orbitals, made orthogonal by Löwdin's method, and our own script averages over energy, so counts and shares are approximate.", "A shell's centre is the mean energy of the middle 80% of its filled states, over all its element's atoms, and its marks are the means around their 10% and 90% points. Its count includes its share of the bonds, so a formally empty shell has one too.", "Energies are from the Fermi level, and states are counted down to −12 eV, or −17 for La 5d, Y 4d, Sn 5s and Sn 5p. A shell may have gaps between its marks, so its centre is a mean and needn't be a level. Weight in a distant band can pull a mark far out, and the centre too.", "Densities of states are of both spins, and are converged to about 5%, except beside narrow peaks and in dips. Those at the Fermi level are averaged over about 0.1 eV, so beside a steep edge they take in its tail.", "The rest of the states lies in shells that aren't named, such as most elements' outer s, or in no orbital, as between the atoms. Most metals' empty p shells aren't projected on, so their neighbours' counts and shares take in part of that weight.", "The d shells of La and Y are wide enough to take in part of the neighbours' states, so their weight in the filled states and at the Fermi level can be too high.", "The f shell of La is empty in the free atom, so its count is mixed in from other states, and its weight in the filled states and at the Fermi level depends much on the projection.", "These states are calculated without spin–orbit coupling, which would split Sn 5p."], "structure": {"cell": {"a": 4.444, "c": 11.369}, "sites": [["La", "2g", 0, 0.5, 0.2656], ["Y", "1a", 0, 0, 0], ["Rh", "1c", 0.5, 0.5, 0.5], ["Rh", "1d", 0, 0, 0.5], ["Rh", "2g", 0, 0.5, 0.8531], ["Sn", "1b", 0.5, 0.5, 0], ["Sn", "2g", 0, 0.5, 0.6235]], "relaxed_in": "r²SCAN", "starting_structure": "a calculated one from the Alexandria database"}, "values": {"filled_shells": {"La 5d": {"electrons_per_atom": 2.0, "centre_eV": -2.21, "lower_mark_eV": -6.0, "upper_mark_eV": -0.2}, "La 4f": {"electrons_per_atom": 0.2, "centre_eV": -1.69, "lower_mark_eV": -3.8, "upper_mark_eV": -0.2}, "Y 4d": {"electrons_per_atom": 2.1, "centre_eV": -2.34, "lower_mark_eV": -5.5, "upper_mark_eV": -0.3}, "Rh 4d": {"electrons_per_atom": 8.5, "centre_eV": -2.37, "lower_mark_eV": -3.8, "upper_mark_eV": -1.3}, "Sn 5s": {"electrons_per_atom": 1.3, "centre_eV": -7.95, "lower_mark_eV": -8.6, "upper_mark_eV": -4.6}, "Sn 5p": {"electrons_per_atom": 2.7, "centre_eV": -2.9, "lower_mark_eV": -4.4, "upper_mark_eV": -0.6}}, "states_at_the_fermi_level_per_eV_per_atom": 0.6, "mean_states_per_eV_per_atom_in_ranges_from_the_fermi_level": {"−1.5 to 0 eV": 0.6, "−0.3 to 0 eV": 0.69, "0 to 0.3 eV": 0.53, "0 to 1.5 eV": 0.65}, "shares_at_the_fermi_level_percent": {"Rh 4d": 30, "La 5d": 25, "Sn 5p": 22, "Y 4d": 10, "La 4f": 3, "Sn 5s": 2, "the rest": 8}, "states_at_the_fermi_level_per_eV_per_atom_of_its_element": {"La 5d": 0.76, "La 4f": 0.085, "Y 4d": 0.62, "Rh 4d": 0.45, "Sn 5s": 0.033, "Sn 5p": 0.43}}, "ground_state": {"method": "r²SCAN", "program": "our DFT code", "energy_above_hull_meV_per_atom": 52, "magnetic_order": "none"}, "notes_on_the_results": {"notes": ["Within 1.5 eV of the Fermi level the density of states, per eV and atom and averaged over about 0.1 eV, is highest (1.05) at +0.60 eV. It stays above half of that from +0.28 to +1.23 eV. Within 1.5 eV of the Fermi level it is lowest (0.39) at +1.40 eV."]}, "run_times": {"this_property": ["Our DFT code, r²SCAN single point with density of states (10 atoms, 192 k-points, 1,350-point k-mesh for the density of states): 36 s on 16 vCPUs (AMD EPYC)."]}}